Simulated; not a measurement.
{"title": "First ligand exchange, on hydroxylated rutile SnO₂(110), with 4.7 terminal OH and 4.7 bridging OH per nm²: Sn(NMe₂)₄ binds at O–H and loses NMe₂ as HNMe₂", "sort": "first ligand exchange", "process": "Steps of this sort occur in a precursor's half-cycle of atomic layer deposition. These molecules and this surface are one of many combinations that were calculated for comparison, and need not be a working process.", "equation": "O–H* + Sn(NMe₂)₄ → O–Sn(NMe₂)₃* + HNMe₂", "notation": "A star marks what is bound to the surface. NMe₂ is dimethylamido.", "surface": "hydroxylated rutile SnO₂(110), with 4.7 terminal OH and 4.7 bridging OH per nm²", "molecules": ["Sn(NMe₂)₄, tetrakis(dimethylamido)tin (TDMASn)", "HNMe₂, dimethylamine"], "series": [{"series": "on several surfaces: Sn(NMe₂)₄ binds at X–H and loses NMe₂ as HNMe₂", "what_changes": "the surface", "here": "hydroxylated rutile SnO₂(110), with 4.7 terminal OH and 4.7 bridging OH per nm²"}, {"series": "on hydroxylated rutile SnO₂(110), with 4.7 terminal OH and 4.7 bridging OH per nm²: M(NMe₂)₄ binds at O–H and loses NMe₂ as HNMe₂", "what_changes": "the central atom M", "here": "Sn"}, {"series": "on hydroxylated rutile SnO₂(110), with 4.7 terminal OH and 4.7 bridging OH per nm²: SnL₄ binds at O–H and loses L as HL", "what_changes": "the ligand L", "here": "NMe₂"}, {"series": "on hydroxylated rutile SnO₂(110), with 4.7 terminal OH and 4.7 bridging OH per nm²: a precursor of Sn binds at O–H and loses NMe₂ as HNMe₂", "what_changes": "the rest of the precursor", "here": "Sn(NMe₂)₄"}, {"series": "on hydroxylated rutile SnO₂(110), with 4.7 terminal OH and 4.7 bridging OH per nm²: Sn(NMe₂)₄ loses one NMe₂ after another, the first as it arrives from the gas", "what_changes": "the number of ligands already lost", "here": 0}], "method": {"slab": "The slab was cut from the bulk crystal, with 4 trilayers, of which the lowest 2 are held. Water was split on it, at places that were sought with the learned potential PET-MAD and ranked in r²SCAN+rVV10. Its back has the same ending, which is held too. The cell has r²SCAN+rVV10's own lattice constants. Binding on this face changes with the number of layers. On the bare slab, split water is bound about 0.1 eV (6%) more weakly than with five or six. For this record DFT relaxed all but the 90 held atoms of the slab's 180 (Sn₄₈H₂₄O₁₀₈), in a periodic cell of 11.71 by 11.71 Å at 70° (1.29 nm²) that is 35 Å high.", "dft": "Plane-wave PAW DFT in our DFT code, with a cutoff of 540 eV (around which the plane waves fade out), the Γ point alone, Gaussian smearing of 0.01 eV and a dipole correction. Each gas is one molecule in a box, at the same cutoff. Structures were converged on r²SCAN+rVV10's own forces, to 0.03 eV/Å unless a doubt says otherwise, by our optimiser, in which a learned potential only chooses the next point. Each energy is then a single point with a search for lower electronic states, magnetic ones included. The values in HSE06-D3(BJ), rev-vdW-DF2 and RPBE are such single points on r²SCAN+rVV10's structures, and not those methods' own minima or saddles. RPBE has no dispersion term, so can put a state that dispersion binds, as it does a large adsorbed molecule, far too high.", "search": "Paths were searched with the potential PET-MAD (PET-MAD-S 1.6, learned from r²SCAN without spin), with D3(BJ) added. From 28 choices of reacting atoms it relaxed 224 poses with the bonds half made, tried to climb from 32 of them to saddles, and drove the bonds from 20 other starts, and found 21 paths, repeats included. The choices were of these sorts: at an OH bonded to one Sn, with that group's own hydrogen; at an OH bonded to two Sn, with that group's own hydrogen; at an OH bonded to two Sn, with the proton of a neighbour, an OH bonded to one Sn; at an OH bonded to one Sn, with the proton of a neighbour, an OH bonded to one Sn; at an OH bonded to one Sn, with the proton of a neighbour, an OH bonded to two Sn; at an OH bonded to two Sn, with the proton of a neighbour, an OH bonded to two Sn; at an OH bonded to two Sn, with that group's own hydrogen, from a start that also touches an OH bonded to one Sn; at an OH bonded to one Sn, with that group's own hydrogen, from a start that also touches an OH bonded to two Sn; and 3 more. A second learned potential made 188 further searches for saddles and relaxed 200 poses of the adsorbed gas. The path that is given began as the second potential's proposal. 3 of the lowest paths were then tried in DFT. Each saddle has a negative curvature in DFT, and was followed down on both sides. A lower path, or another reaction altogether, may exist. Any barrier between the gas and the path's start wasn't searched for in DFT.", "zero_point_terms": "They are harmonic, from the vibrations of 18 atoms at and around the reacting bonds, with all the others held. Each is for r²SCAN+rVV10's own states, and needn't suit a method whose value is between others. None is given for a value whose free molecule isn't wholly among those atoms.", "warnings": "The optimiser's points go through the program's interface for dynamics, which can warn of a trajectory's energy whenever the search jumps to an unrelated structure. A real change of electronic state at a given structure shows against its single point, and is then listed as a doubt."}, "known_errors": ["This sort of step missed our check against measurements. Against 4 measured apparent activation energies, of silanes with silica's OH and of water with Al–CH₃, with zero-point terms added, r²SCAN+rVV10 was off by 0.27 eV on average (31% of their mean size), and too low in 2. On the same structures the error was 0.26 eV (30%) in HSE06-D3(BJ), 0.28 eV (33%) in rev-vdW-DF2, 0.48 eV (56%) in RPBE. Of 5 differences over 0.3 eV between those cases, r²SCAN+rVV10 had the right sign in 3, and was off by 0.45 eV (55%) on average. One reference was measured in supercritical CO₂, and one is our slope through two measured rates. No barrier of a metal precursor, or on a nitride, was checked. As a rough test of energies, one molecule's ligand exchanges in r²SCAN+rVV10 released this share of a whole cycle's measured heat, which includes the film's condensation: 72% for Al₂O₃.", "In 97 random steps of this kind, searched with one potential, a second search with twice the tries found a path more than 0.1 eV lower, or one with no barrier, in 16, where barriers averaged 0.9 eV. Three slower ones hadn't ended, and neither search can find a mechanism that wasn't among its routes.", "On our structures, mostly of non-metals, VASP's single points repeated 133 of r²SCAN+rVV10's barriers to 0.008 eV on average (1% of their mean size), and 159 reaction energies to 0.012 eV (1%). A finer k-mesh moved such values by under 0.01 eV on average (under 1%), and by 0.17 eV at most.", "Energies are electronic ones, extrapolated to no smearing, with no zero-point, thermal or entropy terms and no spin–orbit coupling. They hold for this slab and coverage, and the slab's size wasn't varied for this case."], "doubts": ["Some of these results are doubtful; see the notes after them."], "reacting_bonds": {"site_and_mechanism": "at an OH bonded to one Sn, with that group's own hydrogen", "bonds_to_form": ["H175–N183", "Sn181–O174"], "bonds_to_break": ["O174–H175"], "bonds_free_to_break_or_stay": ["Sn181–N183"]}, "outcome": "One saddle was found on the path. The path's largest rise is from the path's end to the products apart.", "values": [{"quantity": "barrier", "definition": "The energy of the saddle less that of the adsorbed complex. The path itself starts 0.07 eV above the latter, and no barrier between those two was calculated. In rev-vdW-DF2 and RPBE, another of the path's saddles or minima gives a larger value, which is the one given.", "eV": {"r²SCAN+rVV10": 0.1, "HSE06-D3(BJ)": 0.11, "rev-vdW-DF2": 0.01, "RPBE": 0.06}, "agreement": "The slab's 3 methods with dispersion span 0.10 eV.", "zero_point_term_to_add_eV": {"r²SCAN+rVV10": -0.07}}, {"quantity": "saddle's energy from the gas", "definition": "The energy of the saddle less that of the reactants apart. It's negative where the saddle lies below the gas's level.", "eV": {"r²SCAN+rVV10": -0.99, "HSE06-D3(BJ)": -1.02, "rev-vdW-DF2": -0.92, "RPBE": 0.47}, "agreement": "The slab's 3 methods with dispersion agree on the sign, and span 0.10 eV, or 10% of r²SCAN+rVV10's value. RPBE, without dispersion, has the opposite sign to r²SCAN+rVV10."}, {"quantity": "reverse barrier", "definition": "The energy of the saddle less that of the path's end.", "eV": {"r²SCAN+rVV10": 0.88, "HSE06-D3(BJ)": 0.83, "rev-vdW-DF2": 0.74, "RPBE": 0.21}, "agreement": "The slab's 3 methods with dispersion span 0.14 eV, or 16% of r²SCAN+rVV10's value.", "zero_point_term_to_add_eV": {"r²SCAN+rVV10": -0.2}}, {"quantity": "largest rise", "definition": "Each method's own largest rise from one state to a later one, between the reactants and the products, among the states that it calculated. In r²SCAN+rVV10 it's from the path's end to the products apart.", "eV": {"r²SCAN+rVV10": 0.83, "HSE06-D3(BJ)": 0.72, "rev-vdW-DF2": 0.7, "RPBE": 0.76}, "agreement": "The slab's 3 methods with dispersion span 0.13 eV, or 16% of r²SCAN+rVV10's value.", "zero_point_term_to_add_eV": {"r²SCAN+rVV10": -0.13}}, {"quantity": "adsorption energy", "definition": "The energy of the adsorbed complex less that of the reactants apart. It's negative where the gas binds, before it reacts. Only places near the reacting sites were searched.", "eV": {"r²SCAN+rVV10": -1.09, "HSE06-D3(BJ)": -1.13, "rev-vdW-DF2": -0.81, "RPBE": 0.76}, "agreement": "The slab's 3 methods with dispersion agree on the sign, and span 0.32 eV, or 29% of r²SCAN+rVV10's value. RPBE, without dispersion, has the opposite sign to r²SCAN+rVV10."}, {"quantity": "reaction energy", "definition": "The energy of the products apart less that of the reactants apart. It's negative where the step releases energy. The surface after was relaxed from this path's end, and may not be in its lowest form.", "eV": {"r²SCAN+rVV10": -1.04, "HSE06-D3(BJ)": -1.14, "rev-vdW-DF2": -0.96, "RPBE": 0.03}, "agreement": "The slab's 3 methods with dispersion agree on the sign, and span 0.18 eV, or 17% of r²SCAN+rVV10's value."}, {"quantity": "reaction energy to the lowest product found", "definition": "The same equation's energy, to the lowest product of a separate search over sites and conformers, which a learned potential proposed and DFT relaxed. No path to that product was calculated. This case's series take this value. Its route or site, before it relaxed: at an OH bonded to two Sn, with that group's own hydrogen. In it O161 is bonded to Sn150, Sn181 and Sn147; Sn181 is bonded to N210, N201, O161, N183 and O174. It's the lower of the two in r²SCAN+rVV10, but in RPBE the product of the plain reaction energy lies lower.", "eV": {"HSE06-D3(BJ)": -1.26, "rev-vdW-DF2": -1.05, "RPBE": 0.36}}, {"quantity": "reaction energy before anything leaves", "definition": "The energy of the path's end less that of the reactants apart.", "eV": {"r²SCAN+rVV10": -1.87, "HSE06-D3(BJ)": -1.86, "rev-vdW-DF2": -1.66, "RPBE": 0.26}, "agreement": "The slab's 3 methods with dispersion agree on the sign, and span 0.21 eV, or 11% of r²SCAN+rVV10's value. RPBE, without dispersion, has the opposite sign to r²SCAN+rVV10."}, {"quantity": "desorption energy of what leaves", "definition": "The energy of the products apart less that of the path's end. It includes the surface's relaxation afterwards, and no barrier to it was searched for.", "eV": {"r²SCAN+rVV10": 0.83, "HSE06-D3(BJ)": 0.72, "rev-vdW-DF2": 0.7, "RPBE": -0.23}, "agreement": "The slab's 3 methods with dispersion agree on the sign, and span 0.13 eV, or 16% of r²SCAN+rVV10's value. RPBE, without dispersion, has the opposite sign to r²SCAN+rVV10.", "zero_point_term_to_add_eV": {"r²SCAN+rVV10": -0.13}}], "rate_constants": {"about": "log₁₀ of rates in s⁻¹ over one saddle at one site, by harmonic transition-state theory. Each takes its method's energies, and r²SCAN+rVV10's quantum vibrations of the atoms that the zero-point terms cover, with those under 50 cm⁻¹ raised to that. The spread is that of the methods with dispersion. It isn't the whole error, since tunnelling, other paths, anharmonic motion and the other atoms' entropy are left out. None is given where a barrier is too low for the theory, or from a molecule that the method binds by under 3kT. They haven't been checked against measurements, and aren't rates of growth or etching.", "tables": [{"of": "From the adsorbed complex over the saddle. The molecule can desorb instead, so this doesn't rank gases by how readily they react. In rev-vdW-DF2 and RPBE another saddle or minimum gives a larger rise, so there the step is probably slower. Another stretch of the step rises by more than this barrier, so the whole step can be slower.", "rates": [{"celsius": 300, "log10_per_second": {"r²SCAN+rVV10": null, "HSE06-D3(BJ)": 12.2, "rev-vdW-DF2": null, "RPBE": null}}, {"celsius": 400, "log10_per_second": {"r²SCAN+rVV10": null, "HSE06-D3(BJ)": 12.2, "rev-vdW-DF2": null, "RPBE": null}}]}, {"of": "Backwards from the path's end over the saddle. The molecule can desorb instead, so this doesn't rank gases by how readily they react.", "rates": [{"celsius": 100, "log10_per_second": {"r²SCAN+rVV10": 3.6, "HSE06-D3(BJ)": 4.3, "rev-vdW-DF2": 5.5, "RPBE": null}, "spread_in_decades": 1.9}, {"celsius": 200, "log10_per_second": {"r²SCAN+rVV10": 5.6, "HSE06-D3(BJ)": 6.1, "rev-vdW-DF2": 7.1, "RPBE": null}, "spread_in_decades": 1.5}, {"celsius": 300, "log10_per_second": {"r²SCAN+rVV10": 6.9, "HSE06-D3(BJ)": 7.3, "rev-vdW-DF2": 8.1, "RPBE": null}, "spread_in_decades": 1.2}, {"celsius": 400, "log10_per_second": {"r²SCAN+rVV10": 7.8, "HSE06-D3(BJ)": 8.2, "rev-vdW-DF2": 8.8, "RPBE": null}, "spread_in_decades": 1.0}]}]}, "notes": ["In the potential, 2 of the 21 paths that were found reached the product with no saddle.", "DFT's first path had no barrier, and ended on the surface, before anything left, at -1.89 eV from the reactants apart in r²SCAN+rVV10. It then tried the proposed paths whose products the potential put lower. This record gives the second path. The first's last energy is -0.74 eV."], "states": {"about": "All of these are r²SCAN+rVV10's, unless a key names another method. An atom's number is its place in the cell, and a bonded neighbour is any atom within about 1.3 times the sum of the covalent radii, which at a saddle can be a mere contact. Energies count from the surface before the step, with any arriving gas far away. An imaginary wavenumber is from DFT's curvature along a direction that the optimiser's model gave, so its size is a lower limit. Stiff vibrations are the harmonic ones above 1300 cm⁻¹, of the atoms around the reacting bonds alone. A slab's gap and edges are those of the whole thin slab at its k-points, surface states and underside included, so they aren't the material's own. Where a molecule has no bound empty level, its LUMO is a state of its box. The dipole is the whole cell's, and is positive where its positive end is on top.", "in_order": [{"state": "the surface before the step", "is": "a minimum", "lengths_Å": {"O174–H175": 0.97}, "stiff_vibrations_per_cm": [3002, 3735], "bonded_neighbours_Å": {"O174": "H175 0.97, Sn144 2.02", "H175": "O174 0.97"}, "bader_charges_e": {"O174": -1.24, "H175": 0.59}, "gap_eV": {"r²SCAN+rVV10": 2.29, "HSE06-D3(BJ)": 3.39}, "band_edges_from_the_vacuum_eV": {"r²SCAN+rVV10": {"highest_filled": -7.49, "lowest_empty": -5.2}, "HSE06-D3(BJ)": {"highest_filled": -8.39, "lowest_empty": -5.0}}, "dipole_e_Å": -0.01}, {"state": "the arriving gas", "is": "a molecule of SnC₈H₂₄N₄", "lengths_Å": {"Sn181–N183": 2.03}, "bonded_neighbours_Å": {"Sn181": "N183 2.03, N201 2.03, N210 2.03, N192 2.03", "N183": "C182 1.45, C184 1.45, Sn181 2.03"}, "bader_charges_e": {"Sn181": 2.14, "N183": -1.23}, "homo_lumo_gap_eV": {"r²SCAN+rVV10": 3.89, "HSE06-D3(BJ)": 4.82}}, {"state": "the adsorbed complex", "is": "a minimum off the path, the lowest that was found with the gas whole, which may lie at another site", "energy_eV": -1.09, "lengths_Å": {"Sn181–N183": 2.1, "N183–H167": 1.45, "N192–H168": 1.47}, "bonded_neighbours_Å": {"H167": "O161 1.09", "H168": "O160 1.08", "Sn181": "N201 2.01, N210 2.03, N192 2.10, N183 2.10", "N183": "C182 1.47, C184 1.47, Sn181 2.10", "N192": "C191 1.47, C193 1.48, Sn181 2.10"}, "bader_charges_e": {"H167": 0.61, "H168": 0.62, "Sn181": 2.12, "N183": -1.19, "N192": -1.18, "sum over the atoms from the gas": 0.25}, "gap_eV": {"r²SCAN+rVV10": 1.1, "HSE06-D3(BJ)": 1.97}, "dipole_e_Å": 0.93}, {"state": "the path's start", "is": "a minimum", "energy_eV": -1.03, "lengths_Å": {"H175–N183": 1.77, "Sn181–O174": 3.51, "O174–H175": 1.0, "Sn181–N183": 2.07}, "bonded_neighbours_Å": {"O174": "H175 1.00, Sn144 2.01", "H175": "O174 1.00", "Sn181": "N210 2.02, N201 2.04, N192 2.05, N183 2.07", "N183": "C184 1.46, C182 1.47, Sn181 2.07"}, "bader_charges_e": {"O174": -1.29, "H175": 0.62, "Sn181": 2.13, "N183": -1.19, "sum over the atoms from the gas": 0.11}, "gap_eV": {"r²SCAN+rVV10": 0.36, "HSE06-D3(BJ)": 1.21}, "dipole_e_Å": 0.5}, {"state": "the saddle", "is": "a saddle", "energy_eV": -0.99, "lengths_Å": {"H175–N183": 1.65, "Sn181–O174": 3.5, "O174–H175": 1.02, "Sn181–N183": 2.08}, "angles_deg": {"O174–H175–N183": 159, "Sn181–N183–H175": 102, "H175–O174–Sn181": 47, "N183–Sn181–O174": 48}, "imaginary_wavenumber_per_cm": 620, "bonded_neighbours_Å": {"O174": "H175 1.02, H167 1.25, Sn144 2.05", "H175": "O174 1.02", "Sn181": "N210 2.01, N201 2.03, N192 2.05, N183 2.08", "N183": "C184 1.47, C182 1.47, Sn181 2.08"}, "bader_charges_e": {"O174": -1.29, "H175": 0.62, "Sn181": 2.13, "N183": -1.19}, "gap_eV": {"r²SCAN+rVV10": 0.54, "HSE06-D3(BJ)": 1.4}, "dipole_e_Å": 0.61, "other_bonds_since_the_reactants": "H167–O174 formed"}, {"state": "the path's end", "is": "a minimum", "energy_eV": -1.87, "lengths_Å": {"H175–N183": 1.04, "Sn181–O174": 2.27, "O174–H175": 2.52, "Sn181–N183": 2.21}, "bonded_neighbours_Å": {"O174": "H167 0.99, Sn144 2.09, Sn181 2.27", "H175": "N183 1.04", "Sn181": "N210 2.00, N192 2.06, N201 2.06, N183 2.21, O174 2.27", "N183": "H175 1.04, C182 1.47, C184 1.48, Sn181 2.21"}, "bader_charges_e": {"O174": -1.29, "H175": 0.5, "Sn181": 2.25, "N183": -1.16}, "gap_eV": {"r²SCAN+rVV10": 0.44}, "dipole_e_Å": 0.71, "other_bonds_since_the_reactants": "H167–O174 formed, and O161–H167 parted"}, {"state": "the surface after the step", "is": "a minimum", "lengths_Å": {"Sn181–O174": 2.04}, "stiff_vibrations_per_cm": [1426, 2347], "bonded_neighbours_Å": {"O174": "H167 1.04, Sn181 2.04, Sn144 2.09", "Sn181": "N210 2.01, N201 2.01, N192 2.05, O174 2.04"}, "bader_charges_e": {"O174": -1.3, "Sn181": 2.19}, "gap_eV": {"r²SCAN+rVV10": 0.78, "HSE06-D3(BJ)": 1.66}, "band_edges_from_the_vacuum_eV": {"r²SCAN+rVV10": {"highest_filled": -5.19, "lowest_empty": -4.4}, "HSE06-D3(BJ)": {"highest_filled": -5.86, "lowest_empty": -4.2}}, "dipole_e_Å": 0.57, "other_bonds_since_the_reactants": "H167–O174 formed, and O161–H167 parted"}, {"state": "the leaving gas", "is": "a molecule of C₂H₇N", "lengths_Å": {"H175–N183": 1.01}, "bonded_neighbours_Å": {"H175": "N183 1.01", "N183": "H175 1.01, C184 1.45, C182 1.45"}, "bader_charges_e": {"H175": 0.34, "N183": -1.03}, "homo_lumo_gap_eV": {"r²SCAN+rVV10": 5.15, "HSE06-D3(BJ)": 5.6}}]}, "structures": {"about": "Positions in Å of the reacting groups and the atoms that hold them, with the vacuum along +z. The slab is periodic in its plane, so two bonded atoms may be printed a cell apart. The minima and saddles are r²SCAN+rVV10's.", "the path's start": "Sn144 5.89 8.32 18.54; H167 4.67 10.12 20.16; O174 5.63 8.96 20.43; H175 5.29 8.42 21.19; Sn181 6.38 9.24 23.84; C182 3.54 8.79 23.06; N183 4.87 8.18 22.90; C184 4.85 6.77 23.29; H185 3.19 8.77 24.10; H186 2.83 8.23 22.45; H187 3.55 9.83 22.73; H188 5.84 6.33 23.18; H189 4.17 6.23 22.63; H190 4.52 6.62 24.33; C191 8.31 7.67 22.18; N192 8.07 9.02 22.70; C193 9.28 9.59 23.28; H194 7.42 7.30 21.67; H195 8.61 6.94 22.95; H196 9.11 7.72 21.44; H197 10.05 9.67 22.51; H198 9.08 10.60 23.65; H199 9.70 9.00 24.11; C200 5.56 8.67 26.66; N201 6.69 8.61 25.75; C202 7.52 7.45 25.98; H203 5.91 8.76 27.70; H204 4.94 9.55 26.45; H205 4.92 7.78 26.61; H206 7.94 7.48 26.99; H207 8.36 7.42 25.28; H208 6.97 6.50 25.89; C209 5.66 11.97 22.83; N210 5.84 11.18 24.03; C211 6.40 11.96 25.12; H212 5.30 11.36 22.00; H213 6.59 12.45 22.50; H214 4.92 12.76 23.00; H215 6.61 11.32 25.98; H216 5.68 12.73 25.43; H217 7.33 12.47 24.84", "the saddle": "Sn144 5.89 8.32 18.51; H167 4.79 9.96 20.17; O174 5.56 9.01 20.41; H175 5.25 8.50 21.24; Sn181 6.36 9.27 23.81; C182 3.53 8.80 23.02; N183 4.87 8.22 22.82; C184 4.87 6.80 23.18; H185 3.20 8.76 24.07; H186 2.82 8.24 22.41; H187 3.52 9.84 22.70; H188 5.86 6.37 23.05; H189 4.18 6.26 22.52; H190 4.55 6.62 24.22; C191 8.31 7.71 22.16; N192 8.06 9.05 22.69; C193 9.26 9.63 23.28; H194 7.43 7.34 21.64; H195 8.60 6.98 22.93; H196 9.13 7.76 21.44; H197 10.04 9.71 22.52; H198 9.06 10.64 23.65; H199 9.68 9.04 24.12; C200 5.50 8.67 26.61; N201 6.64 8.62 25.72; C202 7.47 7.45 25.95; H203 5.84 8.74 27.66; H204 4.89 9.55 26.40; H205 4.86 7.78 26.55; H206 7.87 7.47 26.97; H207 8.32 7.44 25.26; H208 6.92 6.50 25.83; C209 5.59 11.99 22.83; N210 5.79 11.19 24.02; C211 6.35 11.97 25.11; H212 5.20 11.39 22.00; H213 6.51 12.48 22.48; H214 4.85 12.79 23.02; H215 6.57 11.34 25.97; H216 5.63 12.74 25.43; H217 7.27 12.50 24.82", "the path's end": "Sn144 5.90 8.31 18.54; H167 5.05 9.52 20.49; O174 5.61 8.70 20.57; H175 4.17 6.92 21.62; Sn181 5.75 8.76 22.83; C182 3.81 6.45 23.56; N183 4.74 6.82 22.49; C184 5.73 5.75 22.26; H185 4.35 6.32 24.50; H186 3.30 5.52 23.29; H187 3.06 7.24 23.70; H188 6.38 6.03 21.43; H189 5.22 4.82 22.00; H190 6.33 5.61 23.16; C191 8.58 8.00 22.07; N192 7.75 9.11 22.55; C193 8.43 9.83 23.63; H194 8.09 7.50 21.24; H195 8.80 7.26 22.85; H196 9.53 8.39 21.70; H197 9.35 10.27 23.23; H198 7.81 10.64 24.01; H199 8.70 9.19 24.48; C200 4.76 8.96 25.75; N201 5.82 8.51 24.88; C202 6.68 7.54 25.50; H203 5.17 9.44 26.65; H204 4.14 9.71 25.24; H205 4.10 8.15 26.09; H206 7.17 7.96 26.39; H207 7.47 7.23 24.82; H208 6.15 6.63 25.84; C209 3.06 10.18 22.64; N210 4.50 10.31 22.67; C211 4.96 11.68 22.79; H212 2.76 9.16 22.39; H213 2.63 10.83 21.87; H214 2.58 10.44 23.61; H215 6.05 11.73 22.66; H216 4.72 12.13 23.77; H217 4.51 12.29 22.00"}, "notes_on_the_results": {"doubts": ["By the path's end, O161–H167 parted too. The equation doesn't show that, and the energies include it.", "One of the potential's lowest adsorbed complexes reacted as DFT relaxed it, by this step or another, so there may be a way with no barrier, or a deeper well before the saddle."]}, "run_times": ["search for the step's paths with the learned potential PET-MAD and D3(BJ) (217 atoms): 7,344 s on 16 vCPUs (Intel Xeon).", "first guesses at the step's saddles with the learned potential PET-MAD and D3(BJ) (217 atoms): 1,012 s on 16 vCPUs (AMD EPYC).", "searches for saddles and their ends with a learned potential, and not DFT, 3 runs (217 atoms): 57 to 446 s each on one shared H100.", "turning groups about their bonds, with no energies: 4 s on 4 vCPUs (AMD EPYC).", "relaxations with a learned potential, and not DFT, 2 runs (207 to 217 atoms): 45 to 61 s each on one shared H100.", "checks of the proposed structures with the learned potential PET-MAD and D3(BJ), 2 runs (217 atoms): 78 to 711 s each on 8 vCPUs (Intel Xeon).", "r²SCAN+rVV10 relaxation in our DFT code, with the learned potential PET-MAD choosing the steps, 12 runs (180 to 217 atoms): 66 to 316 s each on 16 vCPUs (AMD EPYC, Intel Xeon).", "r²SCAN+rVV10 single point in our DFT code, with a search for lower electronic states, 17 runs (180 to 217 atoms): 106 to 918 s each on 16 vCPUs (AMD EPYC, Intel Xeon).", "r²SCAN+rVV10 relaxation of a molecule in our DFT code, with the learned potential PET-MAD choosing the steps (37 atoms): 37 s on 16 vCPUs (AMD EPYC).", "r²SCAN+rVV10 single point of a molecule in our DFT code, with a search for lower electronic states (37 atoms): 30 s on 16 vCPUs (AMD EPYC).", "r²SCAN+rVV10 search for saddles and their ends in our DFT code, with the learned potential PET-MAD choosing the steps, 2 runs (217 atoms): 561 to 1,007 s each on 16 vCPUs (AMD EPYC).", "search for the lowest product with the learned potential PET-MAD and D3(BJ) (217 atoms): 1,504 s on 16 vCPUs (AMD EPYC).", "relaxations with the learned potential PET-MAD and D3(BJ) (207 atoms): 384 s on 16 vCPUs (Intel Xeon).", "r²SCAN+rVV10 relaxation of a molecule in our DFT code, with the learned potential PET-MAD choosing the steps, 4 runs (10 atoms): 21 to 32 s each on 8 vCPUs (AMD EPYC, Intel Xeon).", "r²SCAN+rVV10 single point of a molecule in our DFT code, with a search for lower electronic states, 4 runs (10 atoms): 19 to 33 s each on 8 vCPUs (AMD EPYC).", "rev-vdW-DF2 single point in our DFT code, with a search for lower electronic states, 2 runs (180 to 207 atoms): 101 to 397 s each on 16 vCPUs (AMD EPYC).", "RPBE single point in our DFT code, with a search for lower electronic states, 2 runs (180 to 207 atoms): 91 to 155 s each on 16 vCPUs (AMD EPYC).", "HSE06-D3(BJ) single point in our DFT code, with a search for lower electronic states, 2 runs (180 to 207 atoms): 17 to 23 s each on one H200.", "rev-vdW-DF2 single point of a molecule in our DFT code, with a search for lower electronic states (37 atoms): 29 s on 16 vCPUs (AMD EPYC).", "RPBE single point of a molecule in our DFT code, with a search for lower electronic states (37 atoms): 18 s on 16 vCPUs (AMD EPYC).", "HSE06-D3(BJ) single point of a molecule in our DFT code, with a search for lower electronic states (37 atoms): 10 s on one H200.", "rev-vdW-DF2 single point of a molecule in our DFT code, with a search for lower electronic states, 2 runs (10 atoms): 20 to 24 s each on 8 vCPUs (AMD EPYC, Intel Xeon).", "RPBE single point of a molecule in our DFT code, with a search for lower electronic states, 2 runs (10 atoms): 13 to 15 s each on 8 vCPUs (AMD EPYC).", "HSE06-D3(BJ) single point of a molecule in our DFT code, with a search for lower electronic states, 2 runs (10 atoms): 24 to 29 s each on 8 vCPUs (AMD EPYC, Intel Xeon).", "rev-vdW-DF2 single points on 3 structures in our DFT code, with a search for lower electronic states (217 atoms): 280 s on 16 vCPUs (AMD EPYC).", "RPBE single points on 3 structures in our DFT code, with a search for lower electronic states (217 atoms): 211 s on 16 vCPUs (AMD EPYC).", "HSE06-D3(BJ) single points on 3 structures in our DFT code, with a search for lower electronic states (217 atoms): 59 s on one H200.", "r²SCAN+rVV10 force constants by finite differences in our DFT code, 12 runs (37 to 217 atoms): 516 to 2,243 s each on 16 vCPUs (AMD EPYC, Intel Xeon).", "r²SCAN+rVV10 force constants by finite differences in our DFT code, 2 runs (10 atoms): 162 to 265 s each on 8 vCPUs (AMD EPYC).", "rev-vdW-DF2 single points on 5 structures in our DFT code, with a search for lower electronic states (217 atoms): 676 s on 16 vCPUs (AMD EPYC).", "RPBE single points on 5 structures in our DFT code, with a search for lower electronic states (217 atoms): 548 s on 16 vCPUs (AMD EPYC).", "HSE06-D3(BJ) single points on 5 structures in our DFT code, with a search for lower electronic states (217 atoms): 108 s on one H100."]}